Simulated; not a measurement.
{"formula": "HfZr4Co5", "space_group": "P4/mmm", "property": "magnetic ground state among collinear orders", "method": {"name": "r²SCAN", "program": "dft", "known_error": "On metals of V to Ni other than oxides and halides in our tests, it told rightly whether a magnet has a net moment or is an antiferromagnet in 82 of 96, made strong magnets' net moments 14% too large on average, and gave moments to 13 of 22 that have no magnetic order. Its competing phases and elements may have used any of our builds. Put on one zero, their energies agreed within 0.13 meV per atom in nine of ten, but about one magnetic run in fifty ended in another state."}, "notes": ["The moments are spins alone, and a site's is that within a sphere whose radius is about 0.4 of its atom's shortest bond.", "A label such as Zr1 counts that element's sites, in the structure's order.", "The values with spin–orbit coupling rest on a further run, with no atom moved and the spins started along c. All the others leave it out.", "The polarisation is averaged over about 0.1 eV.", "Moments that are too large can reverse the polarisation's sign, as they do in iron.", "r²SCAN puts the magnetic metals Cr, Fe and Co too low in energy beside many of their compounds, so one that has been made can seem unstable, most of all where that element is among its competing phases.", "In our tests r²SCAN made most magnetic metals' net moments too large, a few by over half. A weak moment can be several times too large, and even a large one may not be real."], "caution": "Some of these results are doubtful; see the notes after them.", "structure": {"cell": {"a": 3.201, "c": 15.995}, "sites": [["Hf", "1a", 0, 0, 0], ["Zr", "2g", 0, 0, 0.1989], ["Zr", "2g", 0, 0, 0.3997], ["Co", "1d", 0.5, 0.5, 0.5], ["Co", "2h", 0.5, 0.5, 0.0973], ["Co", "2h", 0.5, 0.5, 0.2989]], "relaxed_in": "r²SCAN", "starting_structure": "a calculated one from the Alexandria database"}, "values": {"magnetic_order": "ferromagnetic", "kind_of_order_is_decided_in_this_method": true, "net_moment_μB_per_formula_unit": 4.91, "magnetisation_T": 0.35, "site_moments_μB": {"Hf": -0.2, "Zr1": -0.21, "Zr2": -0.21, "Co1": 1.49, "Co2": 1.47, "Co3": 1.5}, "spin_polarisation_at_fermi_level_percent": 56, "with_spin_orbit": {"sizes_of_spin_moments_μB": {"Hf": 0.2, "Zr": 0.22, "Co": 1.49}, "net_spin_moment_μB_per_formula_unit": 4.85}, "without_it_on_the_same_k_points": {"sizes_of_spin_moments_μB": {"Hf": 0.2, "Zr": 0.22, "Co": 1.49}, "net_spin_moment_μB_per_formula_unit": 4.83}, "list_of_orders": [{"order": "parallel spins", "energy_meV_per_magnetic_atom": 0}, {"order": "spins opposed in all of the Co2–Co2 pairs at 3.11 Å, none of the Co1–Co1 pairs at 3.20 Å, none of the Co1–Co3 pairs at 3.22 Å and none of the Co2–Co3 pairs at 3.22 Å", "energy_meV_per_magnetic_atom": 15.6}, {"order": "spins opposed in none of the Co2–Co2 pairs at 3.11 Å, 1/4 of the Co1–Co1 pairs at 3.20 Å, none of the Co1–Co3 pairs at 3.22 Å and none of the Co2–Co3 pairs at 3.22 Å", "energy_meV_per_magnetic_atom": 24}]}, "ground_state": {"method": "r²SCAN", "program": "dft", "energy_above_hull_meV_per_atom": 1}, "notes_on_the_results": {"notes": ["By their coarse meshes of k-points, the list's energies can be several meV off.", "This is the lowest state found from 26 collinear starts. The list's distances and energies, per Co, are from rougher runs with fewer k-points, on the structure relaxed from parallel spins. With the two compared states relaxed and with the full k-points, the best other state of short period (spins opposed in none of the Co2–Co2 pairs at 3.11 Å, none of Co1–Co1 at 3.20 Å, none of Co1–Co3 at 3.22 Å and all of Co2–Co3 at 3.22 Å) lies 26 meV per Co higher. An order that turns over less often, as with two layers up and two down, or unevenly, as with one spin in four, lies closer to parallel spins, at +15.0 meV per Co with the full k-points, but isn't counted as the best other state. At least one more order whose period is longer than the shortest in its direction lies closer too, and isn't counted either. The list leaves out further states, from +27 up."]}}